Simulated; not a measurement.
{"formula": "La3As2Te", "space_group": "Immm", "property": "plasma frequency and Fermi velocity", "method": {"name": "r²SCAN+rVV10", "program": "The DFT code and BoltzTraP2 26.3.1", "known_error": "In our tests on 28 metals, its plasma frequencies missed the measured ones by 13% in the median and were mostly too high, most of all in the magnets Fe and FeSn, at 1.7 and 2.6 times the measured."}, "notes": ["BoltzTraP2 interpolated the bands from 3306 irreducible k-points. The sums over the Fermi surface are at 300 K, without spin–orbit coupling. The plasma frequency is Drude's, unscreened. All electrons are taken to have one mean free path λ, which isn't calculated. Correlations that make electrons heavier are left out."], "structure": {"cell": {"a": 4.405, "b": 6.282, "c": 13.349}, "sites": [["La", "2a", 0, 0, 0], ["La", "4i", 0, 0, 0.3198], ["As", "4j", 0.5, 0, 0.1636], ["Te", "2d", 0.5, 0, 0.5]], "relaxed_in": "r²SCAN+rVV10", "starting_structure": "a guess, made by putting other elements into a known structure and scaling its cell"}, "values": {"plasma_frequency_eV": 3.52, "rms_fermi_velocity_1e5_m_per_s": 6.7, "resistivity_times_mean_free_path_1e-16_ohm_m2": 26.9, "lowest_plasma_frequency_eV": 3.37, "highest_plasma_frequency_eV": 3.64, "resistivity_times_mean_free_path_along_best_axis_1e-16_ohm_m2": 25.7, "resistivity_times_mean_free_path_along_worst_axis_1e-16_ohm_m2": 29.2}, "ground_state": {"method": "r²SCAN+rVV10", "program": "dft", "energy_above_hull_meV_per_atom": 20, "magnetic_order": "none"}, "notes_on_the_results": {"notes": ["The plasma frequency is 3.64 eV along b, 3.54 along c and 3.37 along a, with a root mean square of 3.52. On their own k-mesh, these sums have 0.33 states per eV and atom at the Fermi level.", "The resistivity times λ is 25.7 × 10⁻¹⁶ Ω m² along b, 26.1 along c and 29.2 along a, with a harmonic mean of 26.9.", "The remaining notes are on the crystal's structure and ground state.", "The crystal lies 20 meV per atom above another structure of this formula, one from OQMD in space group P-3m1."]}, "run_times": {"this_property": ["r²SCAN+rVV10 single point with band energies (6 atoms, 243 k-points, bands at 77 k-points): 26 s on 4 vCPUs (Intel Xeon).", "r²SCAN+rVV10 single point with band energies, 9 runs (6 atoms, 243 k-points): from 9 s (bands at 192 k-points) to 45 s (bands at 1,653 k-points) on 16 vCPUs, summing to 3.7 min.", "BoltzTraP2, band interpolation and Boltzmann transport, 4 runs (6 atoms, 3 bands): from 5 s (77 irreducible k-points) to 10 s (1,268 irreducible k-points) on 4 vCPUs (AMD EPYC), summing to 27 s.", "BoltzTraP2, band interpolation and Boltzmann transport (6 atoms, 3 bands, 3,306 irreducible k-points): 28 s on 32 vCPUs (AMD EPYC).", "Together these used 77 vCPU-minutes."]}}